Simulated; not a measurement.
{"formula": "NiPt3O6", "space_group": "Cmmm", "property": "Bader charges", "method": {"name": "r²SCAN+U (U = 2.4 eV on Ni), with Bader's analysis of the density", "program": "our DFT code", "known_error": "In our tests on over 100 crystals, our DFT code's and VASP's mean charges of an element differed by 0.01 e in the median, and by about 0.3 e at most, in perchlorates, where our DFT code's match a calculation with all the electrons."}, "notes": ["Sites are numbered by element in the order of the structure's list, and are given only where an element's atoms differ by 0.05 e or more.", "A Bader charge is not an oxidation state: in a salt it's usually smaller, and in an alloy it also counts how the atoms share the space.", "Our own script averages the atoms' charges, and gives any maximum of the density on a bond between two like atoms of a non-metal or metalloid to those atoms.", "The values leave out spin–orbit coupling.", "The remaining notes are on the crystal's structure and ground state.", "In our tests on oxides of divalent Mn or Ni, the gap in r²SCAN with a U was mostly too narrow, by up to 1.8 eV.", "r²SCAN+U can choose the wrong magnetic order, or give one to a crystal that really has none."], "structure": {"cell": {"a": 7.145, "b": 9.889, "c": 3.159}, "sites": [["Ni", "2a", 0, 0, 0], ["Pt", "2b", 0.5, 0, 0], ["Pt", "4f", 0.25, 0.25, 0.5], ["O", "4j", 0, 0.147, 0.5], ["O", "8p", 0.2104, 0.3727, 0]], "relaxed_in": "r²SCAN+U (U = 2.4 eV on Ni)", "starting_structure": "a calculated one from the Materials Project"}, "values": {"mean_charges_e": {"Ni": 1.36, "Pt": 1.4, "O": -0.93}, "charges_of_unlike_sites_e": {"Pt1": 1.02, "Pt2": 1.59, "O1": -0.98, "O2": -0.9}, "mean_basin_volumes_Å3": {"Ni": 9.7, "Pt": 14.2, "O": 9.9}}, "ground_state": {"method": "r²SCAN+U", "program": "our DFT code", "energy_above_hull_meV_per_atom": 0, "magnetic_order": "antiferromagnetic"}, "run_times": {"this_property": ["Our DFT code, r²SCAN+U single point with Bader charges (20 atoms, 180 k-points, spin-polarised): 21 s on 16 vCPUs (AMD EPYC)."]}}